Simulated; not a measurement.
{"formula": "BaAgZnF7", "space_group": "P2_1/c", "property": "band gap", "method": {"name": "HSE06, without phonons or spin–orbit coupling", "program": "dft", "known_error": "We have no test on such magnets, and in our tests on 44 magnetic insulators of 3d metals HSE06 missed the measured gap by 0.7 eV on average."}, "notes": ["HSE06's band edges were sought on its k-mesh, at points where the ground state's bands lie at or near their edges, and where its own levels pointed to a narrower gap. So a place that symmetry doesn't fix is usually taken from those bands, and is only rough.", "Coordinates of k are in the reciprocal axes of the conventional cell.", "The remaining notes are on the crystal's structure and ground state.", "r²SCAN can choose the wrong magnetic order, or give one to a crystal that really has none."], "structure": {"cell": {"a": 5.654, "b": 10.05, "c": 9.727, "beta": 92.89}, "sites": [["Ag", "4e", 0.1943, 0.1103, 0.3166], ["Ba", "4e", 0.264, 0.6795, 0.4966], ["Zn", "4e", 0.3083, 0.1052, 0.6925], ["F", "4e", 0.019, 0.2145, 0.7532], ["F", "4e", 0.1007, 0.0382, 0.1251], ["F", "4e", 0.1326, 0.5516, 0.1183], ["F", "4e", 0.2568, 0.2007, 0.5101], ["F", "4e", 0.3701, 0.5622, 0.8783], ["F", "4e", 0.3992, 0.0389, 0.8718], ["F", "4e", 0.4915, 0.2148, 0.2541]], "relaxed_in": "r²SCAN", "starting_structure": "a calculated one from the Materials Project"}, "values": {"band_gap_eV": 2.7, "gap_type": "indirect, but nearly direct", "valence_top_at": "near k = (0.09, 0.01, 0.09)", "conduction_bottom_at": "zone-boundary point k = (0.5, 0.5, 0)", "least_direct_gap_eV": 2.72, "least_direct_gap_at": "near k = (0.5, 0.25, 0)"}, "ground_state": {"method": "r²SCAN", "program": "dft", "energy_above_hull_meV_per_atom": 22, "band_gap_eV": 1.14, "magnetic_order": "antiferromagnetic"}, "run_times": {"this_property": ["HSE06 single point with band energies (40 atoms, 16 k-points, bands at 6 k-points, spin-polarised): 1.9 min on 32 vCPUs (AMD EPYC)."]}}